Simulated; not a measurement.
{"formula": "Mg4V2O9", "space_group": "P-3c1", "property": "phonon spectrum", "method": {"name": "harmonic phonons by finite displacements in r²SCAN", "program": "The DFT code for the forces and phonopy 4.13 for the interpolation, with our own scripts for the force constants and sums", "known_error": "In our tests of r²SCAN on insulators without moments, the highest optical frequency at Γ, without any longitudinal shift, was typically 1.3% from the measured one (91 crystals) and the entropy at 298 K 1.2% (62), with nine in ten within about 6 and 4%, but one soft polar mode was 30% too low."}, "notes": ["The force constants are from frozen waves at 8 distinct wavevectors, on a superlattice that is at least 17 Å across.", "The LO–TO splitting is from Born charges and ε∞ found by perturbation theory with r²SCAN.", "The optical frequencies at Γ are without the shift of the longitudinal modes.", "The sums over the modes are given whether or not the crystal survives to each temperature, and leave out anharmonicity and thermal expansion.", "An instability between the calculated wavevectors could be missed, as could a weak one to a uniform strain.", "The Debye temperature is that of a Debye spectrum with the same mean frequency, and can lie far from the usual one, which rests on the sound waves.", "The dispersion's lines are in the reciprocal axes of the conventional cell, and run from Γ up to the wave that doubles the primitive cell. A point with * is interpolated, which is least sure for the lowest branches, and can make a real mode imaginary. At ζ = 0 the longitudinal modes have their shift for that direction.", "The remaining notes are on the crystal's structure and ground state.", "In our tests on thirteen oxides of pentavalent V, the gap in r²SCAN was from 13% narrower than the measured one to 30% wider, and more often wider."], "structure": {"cell": {"a": 5.027, "c": 13.582}, "sites": [["Mg", "4d", "1/3", "2/3", 0.0201], ["Mg", "4d", "1/3", "2/3", 0.3073], ["V", "4c", 0, 0, 0.1448], ["O", "6f", 0.2824, 0, 0.25], ["O", "12g", 0.0303, 0.3304, 0.9133]], "relaxed_in": "r²SCAN", "starting_structure": "a calculated one from the Alexandria database"}, "values": {"has_imaginary_modes": false, "highest_frequency_cm-1": 823, "optical_frequencies_at_gamma_cm-1": [82, 82, 106, 106, 153, 153, 183, 205, 205, 221, 229, 233, 235, 235, 235, 250, 250, 255, 272, 272, 277, 282, 294, 294, 304, 310, 310, 314, 314, 326, 326, 346, 356, 356, 364, 364, 370, 372, 372, 375, 375, 375, 390, 390, 391, 395, 395, 401, 418, 423, 429, 437, 437, 440, 445, 445, 459, 459, 463, 463, 476, 489, 490, 490, 492, 492, 500, 600, 600, 613, 613, 629, 633, 633, 636, 636, 644, 644, 654, 654, 657, 658, 698, 728, 801, 808, 808], "highest_longitudinal_frequency_at_gamma_cm-1": 823, "frequencies_at_zone_boundary_cm-1": {"A": [45, 45, 45, 45, 108, 108, 136, 136, 136, 136, 216, 216, 216, 216, 228, 228, 233, 233, 267, 267, 267, 267, 294, 294, 298, 298, 298, 298, 303, 303, 322, 322, 322, 322, 360, 360, 360, 360, 374, 374, 374, 374, 374, 374, 390, 390, 392, 392, 392, 392, 413, 413, 426, 426, 441, 441, 441, 441, 461, 461, 461, 461, 480, 480, 491, 491, 491, 491, 510, 510, 606, 606, 606, 606, 634, 634, 634, 634, 650, 650, 650, 650, 658, 658, 698, 698, 801, 801, 808, 808], "M": [88, 96, 113, 139, 147, 161, 168, 171, 181, 187, 193, 198, 199, 201, 214, 215, 232, 245, 248, 264, 265, 266, 269, 274, 276, 282, 286, 295, 300, 307, 308, 310, 313, 322, 326, 328, 329, 332, 337, 355, 361, 366, 375, 377, 387, 390, 393, 399, 401, 403, 405, 414, 416, 419, 426, 429, 446, 451, 460, 463, 463, 466, 488, 492, 493, 501, 503, 506, 509, 520, 550, 550, 609, 618, 627, 632, 633, 640, 644, 666, 674, 677, 713, 726, 738, 740, 777, 786, 788, 811], "L": [101, 101, 122, 122, 155, 155, 161, 161, 186, 186, 194, 194, 207, 207, 218, 218, 229, 229, 260, 260, 268, 268, 272, 272, 276, 276, 289, 289, 300, 300, 316, 316, 320, 320, 320, 320, 329, 329, 348, 348, 362, 362, 382, 382, 386, 386, 398, 398, 402, 402, 409, 409, 420, 420, 424, 424, 449, 449, 461, 461, 463, 463, 487, 487, 499, 499, 504, 504, 515, 515, 551, 551, 613, 613, 627, 627, 636, 636, 662, 662, 673, 673, 714, 714, 739, 739, 787, 787, 798, 798]}, "dispersion_cm-1": {"(ζ, 0, 0)": {"ζ = 0": [0, 0, 0, 82, 82, 106, 106, 153, 153, 183, 205, 213, 221, 229, 233, 235, 235, 235, 250, 250, 255, 272, 272, 277, 282, 294, 299, 304, 311, 314, 314, 326, 326, 339, 346, 356, 356, 364, 365, 370, 372, 373, 375, 375, 375, 390, 390, 391, 395, 401, 406, 418, 423, 429, 437, 437, 440, 445, 459, 459, 463, 463, 468, 476, 489, 490, 492, 492, 500, 532, 600, 602, 613, 629, 633, 633, 635, 636, 644, 644, 654, 654, 657, 658, 698, 728, 801, 808, 808, 823], "ζ = 1/4*": [60, 87, 90, 121, 141, 141, 143, 157, 164, 178, 197, 207, 208, 213, 217, 231, 236, 242, 248, 254, 260, 269, 275, 276, 288, 290, 293, 299, 302, 306, 308, 314, 316, 329, 329, 331, 335, 344, 349, 351, 367, 369, 378, 380, 384, 386, 390, 398, 402, 411, 414, 417, 423, 424, 433, 441, 447, 451, 454, 457, 463, 471, 472, 477, 482, 489, 496, 497, 535, 537, 564, 569, 616, 616, 626, 631, 633, 637, 642, 652, 663, 664, 689, 707, 722, 734, 794, 795, 797, 820], "ζ = 1/2": [88, 96, 113, 139, 147, 161, 168, 171, 181, 187, 193, 198, 199, 201, 214, 215, 232, 245, 248, 264, 265, 266, 269, 274, 276, 282, 286, 295, 300, 307, 308, 310, 313, 322, 326, 328, 329, 332, 337, 355, 361, 366, 375, 377, 387, 390, 393, 399, 401, 403, 405, 414, 416, 419, 426, 429, 446, 451, 460, 463, 463, 466, 488, 492, 493, 501, 503, 506, 509, 520, 550, 550, 609, 618, 627, 632, 633, 640, 644, 666, 674, 677, 713, 726, 738, 740, 777, 786, 788, 811]}, "(ζ, ζ, 0)": {"ζ = 0": [0, 0, 0, 82, 82, 106, 106, 153, 153, 183, 205, 213, 221, 229, 233, 235, 235, 235, 250, 250, 255, 272, 272, 277, 282, 294, 299, 304, 311, 314, 314, 326, 326, 339, 346, 356, 356, 364, 365, 370, 372, 373, 375, 375, 375, 390, 390, 391, 395, 401, 406, 418, 423, 429, 437, 437, 440, 445, 459, 459, 463, 463, 468, 476, 489, 490, 492, 492, 500, 532, 600, 602, 613, 629, 633, 633, 635, 636, 644, 644, 654, 654, 657, 658, 698, 728, 801, 808, 808, 823], "ζ = 1/3": [87, 87, 124, 124, 145, 164, 169, 171, 196, 196, 198, 198, 202, 205, 205, 212, 212, 216, 248, 248, 259, 266, 266, 271, 280, 280, 291, 296, 296, 305, 310, 310, 312, 312, 325, 325, 334, 334, 344, 366, 372, 372, 377, 380, 380, 398, 398, 402, 402, 414, 417, 417, 417, 427, 429, 430, 446, 446, 453, 453, 481, 482, 482, 482, 487, 487, 504, 504, 506, 506, 533, 562, 618, 620, 620, 622, 622, 632, 652, 652, 688, 688, 730, 741, 753, 753, 779, 779, 783, 787], "ζ = 1/2": [88, 96, 113, 139, 147, 161, 168, 171, 181, 187, 193, 198, 199, 201, 214, 215, 232, 245, 248, 264, 265, 266, 269, 274, 276, 282, 286, 295, 300, 307, 308, 310, 313, 322, 326, 328, 329, 332, 337, 355, 361, 366, 375, 377, 387, 390, 393, 399, 401, 403, 405, 414, 416, 419, 426, 429, 446, 451, 460, 463, 463, 466, 488, 492, 493, 501, 503, 506, 509, 520, 550, 550, 609, 618, 627, 632, 633, 640, 644, 666, 674, 677, 713, 726, 738, 740, 777, 786, 788, 811]}, "(0, 0, ζ)": {"ζ = 0": [0, 0, 0, 82, 82, 106, 106, 153, 153, 183, 205, 205, 221, 230, 233, 235, 235, 235, 250, 250, 255, 272, 272, 282, 294, 294, 304, 311, 311, 314, 314, 326, 326, 346, 356, 356, 364, 364, 366, 372, 372, 375, 375, 375, 389, 390, 390, 391, 395, 395, 401, 418, 425, 429, 437, 437, 445, 445, 459, 459, 463, 463, 476, 489, 490, 490, 492, 492, 500, 514, 600, 600, 613, 613, 633, 633, 636, 636, 644, 644, 654, 654, 657, 658, 697, 698, 801, 801, 808, 808], "ζ = 1/4*": [22, 22, 55, 67, 67, 119, 119, 148, 148, 156, 208, 208, 223, 227, 227, 231, 233, 237, 258, 258, 270, 272, 272, 287, 294, 294, 301, 306, 306, 318, 318, 325, 325, 331, 358, 358, 363, 363, 371, 373, 373, 375, 375, 375, 389, 390, 390, 391, 394, 394, 405, 417, 425, 428, 438, 438, 444, 444, 460, 460, 463, 463, 477, 485, 490, 490, 492, 492, 504, 513, 602, 602, 611, 611, 633, 633, 635, 635, 646, 646, 653, 653, 657, 658, 698, 698, 801, 801, 808, 808], "ζ = 1/2": [45, 45, 45, 45, 108, 108, 136, 136, 136, 136, 216, 216, 216, 216, 228, 228, 233, 233, 267, 267, 267, 267, 294, 294, 298, 298, 298, 298, 303, 303, 322, 322, 322, 322, 360, 360, 360, 360, 374, 374, 374, 374, 374, 374, 390, 390, 392, 392, 392, 392, 413, 413, 426, 426, 441, 441, 441, 441, 461, 461, 461, 461, 480, 480, 491, 491, 491, 491, 510, 510, 606, 606, 606, 606, 634, 634, 634, 634, 650, 650, 650, 650, 658, 658, 698, 698, 801, 801, 808, 808]}}, "density_of_states": {"bin_width_cm-1": 50, "percent_of_modes": [0, 2, 5, 6, 8, 11, 11, 10, 11, 11, 4, 2, 8, 4, 4, 3, 1]}, "mean_frequency_cm-1": 405, "mean_frequency_by_element_cm-1": {"Mg": 322, "V": 336, "O": 457}, "debye_temperature_of_the_mean_frequency_K": 777, "widest_gap_cm-1": 0, "zero_point_energy_meV_per_atom": 75.3, "vibrational_free_energy_meV_per_atom": {"50 K": 75, "100 K": 75, "200 K": 69, "298 K": 56, "600 K": -16, "1000 K": -166}, "vibrational_entropy_J_per_K_mol_atoms": {"50 K": 0.5, "100 K": 2.5, "200 K": 8.9, "298 K": 15.2, "600 K": 29.8, "1000 K": 41.8}, "isochoric_heat_capacity_J_per_K_mol_atoms": {"50 K": 1.3, "100 K": 5.4, "200 K": 13.5, "298 K": 18.1, "600 K": 22.8, "1000 K": 24.1}, "isochoric_specific_heat_at_298_K_J_per_g_K": 0.79, "mean_on_site_force_constant_N_per_m": {"Mg": 171, "V": 473, "O": 227}, "rms_displacement_along_one_axis_at_298_K_Å": {"Mg": 0.077, "V": 0.07, "O": 0.075}, "rms_displacement_along_one_axis_at_0_K_Å": {"Mg": 0.051, "V": 0.039, "O": 0.054}, "rms_displacement_by_axis_at_298_K_Å": {"Mg": {"c": 0.082, "perpendicular to c": 0.074}, "V": {"c": 0.058, "perpendicular to c": 0.075}, "O": {"c": 0.081, "perpendicular to c": 0.072}}}, "ground_state": {"method": "r²SCAN", "program": "dft", "energy_above_hull_meV_per_atom": 70, "magnetic_order": "none"}, "notes_on_the_results": {"notes": ["The zone's boundary is listed only where a wave doubles the cell. The softest mode there has 39% of its kinetic energy on O, 34% on V and 28% on Mg, and moves the atoms mostly perpendicular to c.", "The spectrum has no gap wider than 6 cm⁻¹."]}, "run_times": {"this_property": ["r²SCAN single point (30 atoms, 72 k-points): 17 s on 4 vCPUs (AMD EPYC).", "r²SCAN single point, 24 runs: from 14 s (30 atoms, 72 k-points) to 48 s (60 atoms, 36 k-points) on 16 vCPUs (AMD EPYC), summing to 10 min.", "r²SCAN single point, 116 runs: from 19 s (60 atoms, 36 k-points) to 6.3 min (180 atoms, 12 k-points) on 16 vCPUs, summing to 3.0 h.", "r²SCAN DFPT permittivity and Born charges with their ground state (30 atoms, 54 k-points, further k-points of its own for the field's response): 25 s on 16 vCPUs (AMD EPYC).", "phonopy, phonon spectrum and thermal properties from given force constants (30 atoms): 13 s on 4 vCPUs (AMD EPYC).", "phonopy, phonon density of states from given force constants (30 atoms): 7 s on 4 vCPUs (AMD EPYC).", "phonopy, phonon dispersion from given force constants (30 atoms): 3 s on 4 vCPUs (AMD EPYC).", "Together these used 51 vCPU-hours."]}}